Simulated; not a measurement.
{"formula": "TaVSn", "space_group": "I4mm", "property": "plasma frequency and Fermi velocity", "method": {"name": "r²SCAN", "program": "The DFT code and BoltzTraP2 26.3.1", "known_error": "In our tests on 28 metals, its plasma frequencies missed the measured ones by 13% in the median and were mostly too high, most of all in the magnets Fe and FeSn, at 1.7 and 2.6 times the measured."}, "notes": ["BoltzTraP2 interpolated the bands from 192 irreducible k-points. The sums over the Fermi surface are at 300 K, without spin–orbit coupling. The plasma frequency is Drude's, unscreened. All electrons are taken to have one mean free path λ, which isn't calculated. Correlations that make electrons heavier are left out.", "These are the figures of the magnetic order that is given, and can change much with that order.", "The remaining notes are on the crystal's structure and ground state.", "r²SCAN puts grey tin, the reference for Sn, about 0.1 eV per atom too far below white tin, the metal (against the real difference in Mehl et al., arXiv:2010.07168). So a metal's formation energy can be about 0.1 eV too high for each Sn atom, as our fit to measured intermetallics also finds, with a wide scatter. That changes its energy above the hull only where elemental Sn is a competing phase."], "caution": "The crystal's structure or ground state is in some doubt; see the notes after the results.", "structure": {"cell": {"a": 3.408, "c": 8.987}, "sites": [["Ta", "2a", 0, 0, 0], ["V", "2a", 0, 0, 0.3566], ["Sn", "2a", 0, 0, 0.6831]], "relaxed_in": "r²SCAN", "starting_structure": "a calculated one from the Alexandria database"}, "values": {"plasma_frequency_eV": 3.63, "rms_fermi_velocity_1e5_m_per_s": 4.89, "resistivity_times_mean_free_path_1e-16_ohm_m2": 19.0, "lowest_plasma_frequency_eV": 3.5, "highest_plasma_frequency_eV": 3.87, "resistivity_times_mean_free_path_along_best_axis_1e-16_ohm_m2": 17.4, "resistivity_times_mean_free_path_along_worst_axis_1e-16_ohm_m2": 19.9}, "ground_state": {"method": "r²SCAN", "program": "dft", "energy_above_hull_meV_per_atom": 94, "magnetic_order": "antiferromagnetic", "kind_of_order_is_decided_in_this_method": false}, "notes_on_the_results": {"notes": ["The plasma frequency is 3.50 eV in the ab plane and 3.87 along c, with a root mean square of 3.63. On their own k-mesh, these sums have 0.37 states per eV and atom at the Fermi level.", "The resistivity times λ is 19.9 × 10⁻¹⁶ Ω m² in the ab plane and 17.4 along c, with a harmonic mean of 19.0.", "The remaining notes are on the crystal's structure and ground state.", "The magnetic order is undecided, since the lowest states are too close to rank with confidence. DFT often gives a metal weak moments that the real one lacks, so this one's may not be real."]}, "run_times": {"this_property": ["r²SCAN single point with band energies, 3 runs (6 atoms, 2,000 k-points, spin-polarised): from 18 s (bands at 84 k-points) to 27 s (bands at 320 k-points) on 16 vCPUs (AMD EPYC), summing to 67 s.", "BoltzTraP2, band interpolation and Boltzmann transport, 2 runs (6 atoms, 12 bands): 6 s (84 irreducible k-points) and 6 s (192 irreducible k-points) on 4 vCPUs (AMD EPYC).", "Together these used 19 vCPU-minutes."]}}